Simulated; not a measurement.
{"material": "amorphous B₂Ba₂O₅ on GaN", "family": "amorphous insulators on GaN and silicon carbide", "design": {"channel": "GaN", "host": "Ba", "guest": "B", "share": 0.5, "nitrogen": 0}, "what": "one periodic stack of amorphous B₂Ba₂O₅ and GaN(0001), with two interfaces", "formula": "Ba26Ga120B26H18N120O74", "method": "Quenched from the melt with the learned potential PET-MAD, and partly relaxed in r²SCAN with the channel's inner planes held. The barriers use this stack's line-up, HSE06 edges for the channel, and dielectric-dependent PBE0 edges for the vibrating glass. The channel is two mirrored halves, whose backs are capped with hydrogen and face each other across a gap.", "check_against_measurements": {"summary": "Barriers for holes were compared with 18 photoemission values from three groups, mostly of simple oxides on GaN. A change of insulator within one group's values was 0.63 eV off, against 1.03 eV for predicting no change, but among the metal oxides alone it was hardly better than predicting no change. Barriers for electrons failed the same check (1.6 eV off, no better than no change), and oxynitrides, the interface's own dipole and the other properties are unchecked.", "properties": {"barrier for holes": {"bar": "missed, with an error in a change of 0.63 eV, where 0.5 was allowed and predicting no change gives 1.03", "least_change_taken_as_resolved": "0.65 eV"}}, "failed": {"barrier for electrons": "an error in a change of 1.63 eV, against a bar of 0.50 and 1.60 for predicting no change"}}, "known_limit": "Against 12 measured cases on GaN and SiC, ten of this method's conduction edges were within about 0.8 eV, as often high as low. MgO's was about 3 eV too low, and that of an oxide of Al and Ti 1.5 eV too high. So a change in the barrier for electrons between insulators was no better than predicting none.", "caveats": ["By our own rule, a cell is partly crystallised if its cations' strongest Bragg peak is over half a perfect crystal's. Glassy ones have 0.15 to 0.4 of it, and some lie between.", "The hybrid's gaps of these glasses can miss those of real films by about 2 eV either way. Silica's is 9.9 eV against a measured 8.9 (Afanas'ev and Stesmans, 2000), and MgO's barriers on GaN are 2.3 eV for holes and 0.1 for electrons, against a measured 1.2 and 2.8 (Supardan and colleagues, 2019)."], "quench_ps": 14.1, "partly_crystallised": false, "strongest_bragg_peak_of_the_cations": 0.191, "barriers_ev": {"electrons": 2.095, "holes": 0.704}, "r2scan_gap_at_one_k_point_ev": 1.972, "largest_force_left_ev_angstrom": 0.168, "structure_from_learned_potential": {"lattice_angstrom": [[9.567, 5.524, 0.0], [-9.567, 5.524, 0.0], [0.0, 0.0, 51.651]], "sites_fractional": [["Ga", 0.0046, 0.4979, 0.5443], ["Ga", 0.1667, 0.8349, 0.5437], ["Ga", 0.9945, 0.9978, 0.5439], ["Ga", 0.1638, 0.3344, 0.5423], ["Ga", 0.3398, 0.671, 0.5441], ["Ga", 0.3342, 0.1712, 0.5421], ["Ga", 0.4995, 0.4963, 0.5417], ["Ga", 0.6719, 0.8346, 0.5435], ["Ga", 0.4999, 0.9955, 0.5406], ["Ga", 0.6695, 0.3267, 0.5438], ["Ga", 0.8327, 0.6639, 0.5439], ["Ga", 0.8318, 0.1662, 0.5421], ["N", 0.17, 0.669, 0.5321], ["N", 0.3322, 0.0015, 0.531], ["N", 0.1629, 0.165, 0.5314], ["N", 0.333, 0.5012, 0.5309], ["N", 0.5049, 0.8307, 0.5298], ["N", 0.5059, 0.3323, 0.5303], ["N", 0.6671, 0.6647, 0.5311], ["N", 0.8336, 0.0011, 0.5302], ["N", 0.6645, 0.1626, 0.5294], ["N", 0.8362, 0.4977, 0.5323], ["N", 0.9988, 0.8323, 0.5316], ["N", 0.998, 0.3324, 0.5298], ["Ga", 0.1672, 0.6668, 0.4936], ["Ga", 0.3329, 0.0001, 0.4929], ["Ga", 0.1655, 0.1661, 0.4932], ["Ga", 0.3331, 0.5006, 0.493], ["Ga", 0.5009, 0.8324, 0.4926], ["Ga", 0.5015, 0.3331, 0.4927], ["Ga", 0.667, 0.6668, 0.4932], ["Ga", 0.8332, 0.0002, 0.4928], ["Ga", 0.6667, 0.1666, 0.4924], ["Ga", 0.8338, 0.4995, 0.4937], ["Ga", 0.9997, 0.8332, 0.4934], ["Ga", 0.9995, 0.3333, 0.4926], ["N", 0.0, 0.5, 0.4805], ["N", 0.1667, 0.8333, 0.4805], ["N", 0.0, 0.0, 0.4805], ["N", 0.1667, 0.3333, 0.4805], ["N", 0.3333, 0.6667, 0.4805], ["N", 0.3333, 0.1667, 0.4805], ["N", 0.5, 0.5, 0.4805], ["N", 0.6667, 0.8333, 0.4805], ["N", 0.5, 0.0, 0.4805], ["N", 0.6667, 0.3333, 0.4805], ["N", 0.8333, 0.6667, 0.4805], ["N", 0.8333, 0.1667, 0.4805], ["Ga", 0.0, 0.5, 0.4426], ["Ga", 0.1667, 0.8333, 0.4426], ["Ga", 0.0, 0.0, 0.4426], ["Ga", 0.1667, 0.3333, 0.4426], ["Ga", 0.3333, 0.6667, 0.4426], ["Ga", 0.3333, 0.1667, 0.4426], ["Ga", 0.5, 0.5, 0.4426], ["Ga", 0.6667, 0.8333, 0.4426], ["Ga", 0.5, 0.0, 0.4426], ["Ga", 0.6667, 0.3333, 0.4426], ["Ga", 0.8333, 0.6667, 0.4426], ["Ga", 0.8333, 0.1667, 0.4426], ["N", 0.1667, 0.6667, 0.4303], ["N", 0.3333, 1.0, 0.4303], ["N", 0.1667, 0.1667, 0.4303], ["N", 0.3333, 0.5, 0.4303], ["N", 0.5, 0.8333, 0.4303], ["N", 0.5, 0.3333, 0.4303], ["N", 0.6667, 0.6667, 0.4303], ["N", 0.8333, 1.0, 0.4303], ["N", 0.6667, 0.1667, 0.4303], ["N", 0.8333, 0.5, 0.4303], ["N", 0.0, 0.8333, 0.4303], ["N", 1.0, 0.3333, 0.4303], ["Ga", 0.1667, 0.6667, 0.3924], ["Ga", 0.3333, 1.0, 0.3924], ["Ga", 0.1667, 0.1667, 0.3924], ["Ga", 0.3333, 0.5, 0.3924], ["Ga", 0.5, 0.8333, 0.3924], ["Ga", 0.5, 0.3333, 0.3924], ["Ga", 0.6667, 0.6667, 0.3924], ["Ga", 0.8333, 1.0, 0.3924], ["Ga", 0.6667, 0.1667, 0.3924], ["Ga", 0.8333, 0.5, 0.3924], ["Ga", 0.0, 0.8333, 0.3924], ["Ga", 1.0, 0.3333, 0.3924], ["N", 0.0, 0.5, 0.38], ["N", 0.1667, 0.8333, 0.38], ["N", 0.0, 0.0, 0.38], ["N", 0.1667, 0.3333, 0.38], ["N", 0.3333, 0.6667, 0.38], ["N", 0.3333, 0.1667, 0.38], ["N", 0.5, 0.5, 0.38], ["N", 0.6667, 0.8333, 0.38], ["N", 0.5, 0.0, 0.38], ["N", 0.6667, 0.3333, 0.38], ["N", 0.8333, 0.6667, 0.38], ["N", 0.8333, 0.1667, 0.38], ["Ga", 0.0, 0.5, 0.3421], ["Ga", 0.1667, 0.8333, 0.3421], ["Ga", 0.0, 0.0, 0.3421], ["Ga", 0.1667, 0.3333, 0.3421], ["Ga", 0.3333, 0.6667, 0.3421], ["Ga", 0.3333, 0.1667, 0.3421], ["Ga", 0.5, 0.5, 0.3421], ["Ga", 0.6667, 0.8333, 0.3421], ["Ga", 0.5, 0.0, 0.3421], ["Ga", 0.6667, 0.3333, 0.3421], ["Ga", 0.8333, 0.6667, 0.3421], ["Ga", 0.8333, 0.1667, 0.3421], ["N", 0.1667, 0.6667, 0.3297], ["N", 0.3333, 1.0, 0.3297], ["N", 0.1667, 0.1667, 0.3297], ["N", 0.3333, 0.5, 0.3297], ["N", 0.5, 0.8333, 0.3297], ["N", 0.5, 0.3333, 0.3297], ["N", 0.6667, 0.6667, 0.3297], ["N", 0.8333, 1.0, 0.3297], ["N", 0.6667, 0.1667, 0.3297], ["N", 0.8333, 0.5, 0.3297], ["N", 0.0, 0.8333, 0.3297], ["N", 1.0, 0.3333, 0.3297], ["H", 0.3333, 1.0, 0.3099], ["H", 0.1667, 0.1667, 0.3099], ["H", 0.3333, 0.5, 0.3099], ["H", 0.5, 0.8333, 0.3099], ["H", 0.6667, 0.6667, 0.3099], ["H", 0.6667, 0.1667, 0.3099], ["H", 0.8333, 0.5, 0.3099], ["H", 0.0, 0.8333, 0.3099], ["H", 1.0, 0.3333, 0.3099], ["Ga", 0.0038, 0.5004, 0.0008], ["Ga", 0.1655, 0.8277, 0.9994], ["Ga", 0.9979, 0.0003, 0.996], ["Ga", 0.1678, 0.3382, 0.0018], ["Ga", 0.3343, 0.663, 0.0008], ["Ga", 0.3357, 0.1639, 0.9995], ["Ga", 0.5053, 0.501, 0.9999], ["Ga", 0.6627, 0.8282, 0.001], ["Ga", 0.4959, 0.9904, 0.9966], ["Ga", 0.663, 0.3297, 0.0076], ["Ga", 0.8342, 0.668, 0.0072], ["Ga", 0.8321, 0.171, 0.9958], ["N", 0.1682, 0.6647, 0.0133], ["N", 0.3316, 0.9941, 0.0115], ["N", 0.1661, 0.1662, 0.0111], ["N", 0.3401, 0.4996, 0.0133], ["N", 0.4983, 0.8301, 0.0127], ["N", 0.4993, 0.3343, 0.0137], ["N", 0.6683, 0.6659, 0.0146], ["N", 0.8309, 0.0016, 0.0103], ["N", 0.6627, 0.1619, 0.0116], ["N", 0.833, 0.4986, 0.0128], ["N", 0.0015, 0.8354, 0.012], ["N", 0.9962, 0.3316, 0.0125], ["Ga", 0.1678, 0.6671, 0.0505], ["Ga", 0.3341, 0.9992, 0.0494], ["Ga", 0.1664, 0.1661, 0.0493], ["Ga", 0.3343, 0.5003, 0.0506], ["Ga", 0.4995, 0.8333, 0.0501], ["Ga", 0.4976, 0.3335, 0.0513], ["Ga", 0.665, 0.6667, 0.0517], ["Ga", 0.8339, 0.001, 0.0488], ["Ga", 0.6662, 0.1624, 0.0502], ["Ga", 0.8349, 0.4999, 0.0519], ["Ga", 0.0031, 0.837, 0.0505], ["Ga", 0.9987, 0.332, 0.0501], ["N", 0.0, 0.5, 0.0627], ["N", 0.1667, 0.8333, 0.0627], ["N", 0.0, 0.0, 0.0627], ["N", 0.1667, 0.3333, 0.0627], ["N", 0.3333, 0.6667, 0.0627], ["N", 0.3333, 0.1667, 0.0627], ["N", 0.5, 0.5, 0.0627], ["N", 0.6667, 0.8333, 0.0627], ["N", 0.5, 0.0, 0.0627], ["N", 0.6667, 0.3333, 0.0627], ["N", 0.8333, 0.6667, 0.0627], ["N", 0.8333, 0.1667, 0.0627], ["Ga", 0.0, 0.5, 0.1006], ["Ga", 0.1667, 0.8333, 0.1006], ["Ga", 0.0, 0.0, 0.1006], ["Ga", 0.1667, 0.3333, 0.1006], ["Ga", 0.3333, 0.6667, 0.1006], ["Ga", 0.3333, 0.1667, 0.1006], ["Ga", 0.5, 0.5, 0.1006], ["Ga", 0.6667, 0.8333, 0.1006], ["Ga", 0.5, 0.0, 0.1006], ["Ga", 0.6667, 0.3333, 0.1006], ["Ga", 0.8333, 0.6667, 0.1006], ["Ga", 0.8333, 0.1667, 0.1006], ["N", 0.1667, 0.6667, 0.113], ["N", 0.3333, 1.0, 0.113], ["N", 0.1667, 0.1667, 0.113], ["N", 0.3333, 0.5, 0.113], ["N", 0.5, 0.8333, 0.113], ["N", 0.5, 0.3333, 0.113], ["N", 0.6667, 0.6667, 0.113], ["N", 0.8333, 1.0, 0.113], ["N", 0.6667, 0.1667, 0.113], ["N", 0.8333, 0.5, 0.113], ["N", 0.0, 0.8333, 0.113], ["N", 1.0, 0.3333, 0.113], ["Ga", 0.1667, 0.6667, 0.1508], ["Ga", 0.3333, 1.0, 0.1508], ["Ga", 0.1667, 0.1667, 0.1508], ["Ga", 0.3333, 0.5, 0.1508], ["Ga", 0.5, 0.8333, 0.1508], ["Ga", 0.5, 0.3333, 0.1508], ["Ga", 0.6667, 0.6667, 0.1508], ["Ga", 0.8333, 1.0, 0.1508], ["Ga", 0.6667, 0.1667, 0.1508], ["Ga", 0.8333, 0.5, 0.1508], ["Ga", 0.0, 0.8333, 0.1508], ["Ga", 1.0, 0.3333, 0.1508], ["N", 0.0, 0.5, 0.1632], ["N", 0.1667, 0.8333, 0.1632], ["N", 0.0, 0.0, 0.1632], ["N", 0.1667, 0.3333, 0.1632], ["N", 0.3333, 0.6667, 0.1632], ["N", 0.3333, 0.1667, 0.1632], ["N", 0.5, 0.5, 0.1632], ["N", 0.6667, 0.8333, 0.1632], ["N", 0.5, 0.0, 0.1632], ["N", 0.6667, 0.3333, 0.1632], ["N", 0.8333, 0.6667, 0.1632], ["N", 0.8333, 0.1667, 0.1632], ["Ga", 0.0, 0.5, 0.2011], ["Ga", 0.1667, 0.8333, 0.2011], ["Ga", 0.0, 0.0, 0.2011], ["Ga", 0.1667, 0.3333, 0.2011], ["Ga", 0.3333, 0.6667, 0.2011], ["Ga", 0.3333, 0.1667, 0.2011], ["Ga", 0.5, 0.5, 0.2011], ["Ga", 0.6667, 0.8333, 0.2011], ["Ga", 0.5, 0.0, 0.2011], ["Ga", 0.6667, 0.3333, 0.2011], ["Ga", 0.8333, 0.6667, 0.2011], ["Ga", 0.8333, 0.1667, 0.2011], ["N", 0.1667, 0.6667, 0.2135], ["N", 0.3333, 1.0, 0.2135], ["N", 0.1667, 0.1667, 0.2135], ["N", 0.3333, 0.5, 0.2135], ["N", 0.5, 0.8333, 0.2135], ["N", 0.5, 0.3333, 0.2135], ["N", 0.6667, 0.6667, 0.2135], ["N", 0.8333, 1.0, 0.2135], ["N", 0.6667, 0.1667, 0.2135], ["N", 0.8333, 0.5, 0.2135], ["N", 0.0, 0.8333, 0.2135], ["N", 1.0, 0.3333, 0.2135], ["H", 0.3333, 1.0, 0.2333], ["H", 0.1667, 0.1667, 0.2333], ["H", 0.3333, 0.5, 0.2333], ["H", 0.5, 0.8333, 0.2333], ["H", 0.6667, 0.6667, 0.2333], ["H", 0.6667, 0.1667, 0.2333], ["H", 0.8333, 0.5, 0.2333], ["H", 0.0, 0.8333, 0.2333], ["H", 1.0, 0.3333, 0.2333], ["O", 0.8181, 0.1477, 0.8066], ["Ba", 0.7759, 0.9743, 0.9354], ["Ba", 0.1079, 0.1713, 0.6171], ["O", 0.8817, 0.2861, 0.6711], ["B", 0.7053, 0.8966, 0.7687], ["O", 0.1571, 0.0446, 0.8955], ["O", 0.1964, 0.0719, 0.6586], ["Ba", 0.0392, 0.2367, 0.7777], ["O", 0.1555, 0.28, 0.7305], ["O", 0.8179, 0.1716, 0.5775], ["O", 0.7376, 0.5893, 0.6992], ["O", 0.3457, 0.9984, 0.9015], ["O", 0.1064, 0.906, 0.7187], ["B", 0.8224, 0.4647, 0.8848], ["B", 0.0944, 0.9197, 0.7892], ["Ba", 0.8631, 0.1208, 0.7097], ["B", 0.0871, 0.4123, 0.5909], ["O", 0.2891, 0.9063, 0.7433], ["Ba", 0.9591, 0.5852, 0.828], ["Ba", 0.4458, 0.1131, 0.6105], ["O", 0.9966, 0.1267, 0.9022], ["Ba", 0.5681, 0.1762, 0.8702], ["O", 0.5776, 0.7767, 0.8925], ["O", 0.1369, 0.7863, 0.9646], ["O", 0.3367, 0.2095, 0.5773], ["O", 0.8285, 0.906, 0.6186], ["O", 0.1062, 0.1584, 0.861], ["B", 0.3034, 0.0926, 0.8984], ["O", 0.2152, 0.862, 0.6592], ["O", 0.1825, 0.5091, 0.7309], ["B", 0.0095, 0.395, 0.678], ["B", 0.0856, 0.115, 0.8855], ["B", 0.5702, 0.1958, 0.8111], ["O", 0.321, 0.6349, 0.9655], ["Ba", 0.6866, 0.9794, 0.6469], ["O", 0.1756, 0.3842, 0.9672], ["O", 0.1769, 0.861, 0.5795], ["O", 0.2875, 0.4153, 0.7975], ["O", 0.378, 0.7107, 0.5796], ["B", 0.6283, 0.9024, 0.8798], ["B", 0.8536, 0.6546, 0.6038], ["B", 0.8289, 0.9098, 0.5919], ["O", 0.6613, 0.333, 0.8181], ["O", 0.8269, 0.2009, 0.9615], ["O", 0.3935, 0.2332, 0.9002], ["B", 0.4943, 0.6745, 0.6834], ["Ba", 0.2796, 0.2121, 0.8258], ["B", 0.6321, 0.438, 0.8295], ["Ba", 0.2796, 0.1737, 0.7033], ["O", 0.828, 0.9323, 0.6847], ["O", 0.5091, 0.9713, 0.9623], ["O", 0.1087, 0.4684, 0.8096], ["Ba", 0.883, 0.1707, 0.8546], ["O", 0.8078, 0.9938, 0.7536], ["O", 0.0977, 0.6495, 0.9273], ["O", 0.45, 0.1123, 0.8235], ["Ba", 0.3826, 0.7947, 0.9236], ["Ba", 0.5659, 0.1942, 0.9394], ["O", 0.7018, 0.841, 0.5791], ["O", 0.6529, 0.0214, 0.8943], ["B", 0.2456, 0.5136, 0.8038], ["O", 0.5536, 0.5915, 0.6761], ["O", 0.5647, 0.5235, 0.9658], ["O", 0.732, 0.3901, 0.9051], ["O", 0.7659, 0.5932, 0.624], ["Ba", 0.5932, 0.7167, 0.8206], ["O", 0.6355, 0.9409, 0.7864], ["B", 0.4006, 0.3401, 0.5896], ["Ba", 0.8929, 0.7757, 0.6636], ["Ba", 0.8687, 0.4236, 0.6316], ["B", 0.111, 0.8438, 0.6019], ["O", 0.6604, 0.7577, 0.7692], ["O", 0.107, 0.0481, 0.7904], ["O", 0.66, 0.9207, 0.8539], ["O", 0.1705, 0.9519, 0.6201], ["O", 0.7155, 0.5683, 0.821], ["O", 0.8568, 0.6, 0.8797], ["Ba", 0.2604, 0.7371, 0.7027], ["Ba", 0.3484, 0.8782, 0.7902], ["O", 0.6722, 0.2827, 0.5791], ["Ba", 0.5516, 0.6245, 0.6168], ["O", 0.381, 0.1886, 0.966], ["O", 0.4969, 0.4259, 0.7111], ["O", 0.1466, 0.3461, 0.5776], ["O", 0.7275, 0.6828, 0.9347], ["B", 0.1475, 0.3885, 0.7189], ["O", 0.2738, 0.4946, 0.9276], ["O", 0.3918, 0.3382, 0.6157], ["O", 0.0013, 0.5313, 0.9661], ["O", 0.4811, 0.7004, 0.7086], ["O", 0.7051, 0.1786, 0.6159], ["O", 0.5321, 0.3966, 0.848], ["O", 0.0883, 0.4052, 0.6173], ["O", 0.0611, 0.5302, 0.6712], ["B", 0.6458, 0.6578, 0.9557], ["O", 0.0305, 0.487, 0.5798], ["O", 0.6071, 0.1347, 0.7911], ["O", 0.9589, 0.9812, 0.5795], ["O", 0.072, 0.8543, 0.7639], ["O", 0.8137, 0.6501, 0.5792], ["O", 0.0913, 0.3544, 0.6935], ["O", 0.9967, 0.9983, 0.9613], ["B", 0.5971, 0.5299, 0.6964], ["Ba", 0.2384, 0.6683, 0.632], ["Ba", 0.5711, 0.5255, 0.8959], ["B", 0.4518, 0.8463, 0.5895], ["B", 0.0837, 0.6565, 0.9533], ["Ba", 0.9753, 0.3752, 0.9244], ["O", 0.4752, 0.4652, 0.5768], ["B", 0.1604, 0.893, 0.7416], ["Ba", 0.9806, 0.7916, 0.9165], ["O", 0.8716, 0.3925, 0.8701], ["Ba", 0.8425, 0.7878, 0.7322], ["Ba", 0.2092, 0.2129, 0.9394], ["O", 0.4895, 0.9669, 0.5757], ["O", 0.1098, 0.8484, 0.8092], ["O", 0.4736, 0.861, 0.6155], ["B", 0.262, 0.5069, 0.9532], ["B", 0.6961, 0.0805, 0.7949], ["O", 0.4511, 0.7262, 0.6633], ["B", 0.195, 0.96, 0.6481], ["B", 0.7311, 0.2065, 0.5898], ["O", 0.6404, 0.7697, 0.9671], ["O", 0.9978, 0.7224, 0.6114], ["Ba", 0.4237, 0.542, 0.7493], ["O", 0.3484, 0.6535, 0.8026]]}, "structure_after_r2scan": {"lattice_angstrom": [[9.567, 5.524, 0.0], [-9.567, 5.524, 0.0], [0.0, 0.0, 51.651]], "sites_fractional": [["Ga", 0.0041, 0.4994, 0.5441], ["Ga", 0.1663, 0.8362, 0.5437], ["Ga", 0.9937, 0.9985, 0.5439], ["Ga", 0.1638, 0.3367, 0.5425], ["Ga", 0.3396, 0.6719, 0.5441], ["Ga", 0.334, 0.1722, 0.5423], ["Ga", 0.4995, 0.4972, 0.542], ["Ga", 0.6714, 0.8358, 0.5433], ["Ga", 0.4993, 0.9961, 0.5409], ["Ga", 0.6688, 0.3274, 0.5437], ["Ga", 0.8324, 0.6651, 0.5443], ["Ga", 0.8316, 0.1674, 0.5419], ["N", 0.1701, 0.6705, 0.532], ["N", 0.3322, 0.0027, 0.531], ["N", 0.1627, 0.1666, 0.5315], ["N", 0.3335, 0.5025, 0.5309], ["N", 0.5046, 0.8319, 0.5298], ["N", 0.5055, 0.3332, 0.5303], ["N", 0.6671, 0.6656, 0.5312], ["N", 0.8333, 0.0022, 0.53], ["N", 0.664, 0.163, 0.5294], ["N", 0.8355, 0.499, 0.5323], ["N", 0.9982, 0.8331, 0.5316], ["N", 0.9979, 0.3338, 0.5297], ["Ga", 0.1673, 0.6672, 0.4937], ["Ga", 0.333, 0.0004, 0.4931], ["Ga", 0.1653, 0.1664, 0.4933], ["Ga", 0.3333, 0.5009, 0.4931], ["Ga", 0.5009, 0.8326, 0.4926], ["Ga", 0.5014, 0.3333, 0.4928], ["Ga", 0.667, 0.6669, 0.4933], ["Ga", 0.8332, 0.0004, 0.4928], ["Ga", 0.6665, 0.1665, 0.4924], ["Ga", 0.8337, 0.4998, 0.4938], ["Ga", 0.9996, 0.8333, 0.4935], ["Ga", 0.9995, 0.3335, 0.4926], ["N", 0.0, 0.5, 0.4805], ["N", 0.1667, 0.8333, 0.4805], ["N", 0.0, 0.0, 0.4805], ["N", 0.1667, 0.3333, 0.4805], ["N", 0.3333, 0.6667, 0.4805], ["N", 0.3333, 0.1667, 0.4805], ["N", 0.5, 0.5, 0.4805], ["N", 0.6667, 0.8333, 0.4805], ["N", 0.5, 0.0, 0.4805], ["N", 0.6667, 0.3333, 0.4805], ["N", 0.8333, 0.6667, 0.4805], ["N", 0.8333, 0.1667, 0.4805], ["Ga", 0.0, 0.5, 0.4426], ["Ga", 0.1667, 0.8333, 0.4426], ["Ga", 0.0, 0.0, 0.4426], ["Ga", 0.1667, 0.3333, 0.4426], ["Ga", 0.3333, 0.6667, 0.4426], ["Ga", 0.3333, 0.1667, 0.4426], ["Ga", 0.5, 0.5, 0.4426], ["Ga", 0.6667, 0.8333, 0.4426], ["Ga", 0.5, 0.0, 0.4426], ["Ga", 0.6667, 0.3333, 0.4426], ["Ga", 0.8333, 0.6667, 0.4426], ["Ga", 0.8333, 0.1667, 0.4426], ["N", 0.1667, 0.6667, 0.4303], ["N", 0.3333, 1.0, 0.4303], ["N", 0.1667, 0.1667, 0.4303], ["N", 0.3333, 0.5, 0.4303], ["N", 0.5, 0.8333, 0.4303], ["N", 0.5, 0.3333, 0.4303], ["N", 0.6667, 0.6667, 0.4303], ["N", 0.8333, 1.0, 0.4303], ["N", 0.6667, 0.1667, 0.4303], ["N", 0.8333, 0.5, 0.4303], ["N", 0.0, 0.8333, 0.4303], ["N", 1.0, 0.3333, 0.4303], ["Ga", 0.1667, 0.6667, 0.3924], ["Ga", 0.3333, 1.0, 0.3924], ["Ga", 0.1667, 0.1667, 0.3924], ["Ga", 0.3333, 0.5, 0.3924], ["Ga", 0.5, 0.8333, 0.3924], ["Ga", 0.5, 0.3333, 0.3924], ["Ga", 0.6667, 0.6667, 0.3924], ["Ga", 0.8333, 1.0, 0.3924], ["Ga", 0.6667, 0.1667, 0.3924], ["Ga", 0.8333, 0.5, 0.3924], ["Ga", 0.0, 0.8333, 0.3924], ["Ga", 1.0, 0.3333, 0.3924], ["N", 0.0, 0.5, 0.38], ["N", 0.1667, 0.8333, 0.38], ["N", 0.0, 0.0, 0.38], ["N", 0.1667, 0.3333, 0.38], ["N", 0.3333, 0.6667, 0.38], ["N", 0.3333, 0.1667, 0.38], ["N", 0.5, 0.5, 0.38], ["N", 0.6667, 0.8333, 0.38], ["N", 0.5, 0.0, 0.38], ["N", 0.6667, 0.3333, 0.38], ["N", 0.8333, 0.6667, 0.38], ["N", 0.8333, 0.1667, 0.38], ["Ga", 0.0, 0.5, 0.3421], ["Ga", 0.1667, 0.8333, 0.3421], ["Ga", 0.0, 0.0, 0.3421], ["Ga", 0.1667, 0.3333, 0.3421], ["Ga", 0.3333, 0.6667, 0.3421], ["Ga", 0.3333, 0.1667, 0.3421], ["Ga", 0.5, 0.5, 0.3421], ["Ga", 0.6667, 0.8333, 0.3421], ["Ga", 0.5, 0.0, 0.3421], ["Ga", 0.6667, 0.3333, 0.3421], ["Ga", 0.8333, 0.6667, 0.3421], ["Ga", 0.8333, 0.1667, 0.3421], ["N", 0.1667, 0.6667, 0.3297], ["N", 0.3333, 1.0, 0.3297], ["N", 0.1667, 0.1667, 0.3297], ["N", 0.3333, 0.5, 0.3297], ["N", 0.5, 0.8333, 0.3297], ["N", 0.5, 0.3333, 0.3297], ["N", 0.6667, 0.6667, 0.3297], ["N", 0.8333, 1.0, 0.3297], ["N", 0.6667, 0.1667, 0.3297], ["N", 0.8333, 0.5, 0.3297], ["N", 0.0, 0.8333, 0.3297], ["N", 1.0, 0.3333, 0.3297], ["H", 0.3333, 1.0, 0.3099], ["H", 0.1667, 0.1667, 0.3099], ["H", 0.3333, 0.5, 0.3099], ["H", 0.5, 0.8333, 0.3099], ["H", 0.6667, 0.6667, 0.3099], ["H", 0.6667, 0.1667, 0.3099], ["H", 0.8333, 0.5, 0.3099], ["H", 0.0, 0.8333, 0.3099], ["H", 1.0, 0.3333, 0.3099], ["Ga", 0.0033, 0.5013, 0.0005], ["Ga", 0.1656, 0.8283, 0.9991], ["Ga", 0.998, 0.0011, 0.9959], ["Ga", 0.1681, 0.3398, 0.0013], ["Ga", 0.3347, 0.6644, 0.0003], ["Ga", 0.3366, 0.1652, 0.999], ["Ga", 0.5063, 0.5027, 0.9997], ["Ga", 0.6628, 0.83, 0.0012], ["Ga", 0.4954, 0.9911, 0.9964], ["Ga", 0.6625, 0.3301, 0.0069], ["Ga", 0.834, 0.6686, 0.0068], ["Ga", 0.832, 0.1719, 0.9959], ["N", 0.1685, 0.6655, 0.0131], ["N", 0.3313, 0.995, 0.0114], ["N", 0.1667, 0.1679, 0.0108], ["N", 0.3403, 0.501, 0.013], ["N", 0.498, 0.8308, 0.0127], ["N", 0.4998, 0.3359, 0.0136], ["N", 0.6685, 0.667, 0.0145], ["N", 0.8315, 0.0027, 0.0104], ["N", 0.6625, 0.1627, 0.0116], ["N", 0.8329, 0.499, 0.0128], ["N", 0.0019, 0.836, 0.0119], ["N", 0.997, 0.3331, 0.0124], ["Ga", 0.1679, 0.6673, 0.0503], ["Ga", 0.3338, 0.9992, 0.0492], ["Ga", 0.1664, 0.1665, 0.0491], ["Ga", 0.3343, 0.5005, 0.0503], ["Ga", 0.4991, 0.8333, 0.05], ["Ga", 0.4977, 0.3337, 0.0511], ["Ga", 0.665, 0.6668, 0.0516], ["Ga", 0.834, 0.0013, 0.0487], ["Ga", 0.6661, 0.1627, 0.05], ["Ga", 0.8347, 0.4999, 0.0517], ["Ga", 0.0031, 0.837, 0.0503], ["Ga", 0.9989, 0.3322, 0.0499], ["N", 0.0, 0.5, 0.0627], ["N", 0.1667, 0.8333, 0.0627], ["N", 0.0, 0.0, 0.0627], ["N", 0.1667, 0.3333, 0.0627], ["N", 0.3333, 0.6667, 0.0627], ["N", 0.3333, 0.1667, 0.0627], ["N", 0.5, 0.5, 0.0627], ["N", 0.6667, 0.8333, 0.0627], ["N", 0.5, 0.0, 0.0627], ["N", 0.6667, 0.3333, 0.0627], ["N", 0.8333, 0.6667, 0.0627], ["N", 0.8333, 0.1667, 0.0627], ["Ga", 0.0, 0.5, 0.1006], ["Ga", 0.1667, 0.8333, 0.1006], ["Ga", 0.0, 0.0, 0.1006], ["Ga", 0.1667, 0.3333, 0.1006], ["Ga", 0.3333, 0.6667, 0.1006], ["Ga", 0.3333, 0.1667, 0.1006], ["Ga", 0.5, 0.5, 0.1006], ["Ga", 0.6667, 0.8333, 0.1006], ["Ga", 0.5, 0.0, 0.1006], ["Ga", 0.6667, 0.3333, 0.1006], ["Ga", 0.8333, 0.6667, 0.1006], ["Ga", 0.8333, 0.1667, 0.1006], ["N", 0.1667, 0.6667, 0.113], ["N", 0.3333, 1.0, 0.113], ["N", 0.1667, 0.1667, 0.113], ["N", 0.3333, 0.5, 0.113], ["N", 0.5, 0.8333, 0.113], ["N", 0.5, 0.3333, 0.113], ["N", 0.6667, 0.6667, 0.113], ["N", 0.8333, 1.0, 0.113], ["N", 0.6667, 0.1667, 0.113], ["N", 0.8333, 0.5, 0.113], ["N", 0.0, 0.8333, 0.113], ["N", 1.0, 0.3333, 0.113], ["Ga", 0.1667, 0.6667, 0.1508], ["Ga", 0.3333, 1.0, 0.1508], ["Ga", 0.1667, 0.1667, 0.1508], ["Ga", 0.3333, 0.5, 0.1508], ["Ga", 0.5, 0.8333, 0.1508], ["Ga", 0.5, 0.3333, 0.1508], ["Ga", 0.6667, 0.6667, 0.1508], ["Ga", 0.8333, 1.0, 0.1508], ["Ga", 0.6667, 0.1667, 0.1508], ["Ga", 0.8333, 0.5, 0.1508], ["Ga", 0.0, 0.8333, 0.1508], ["Ga", 1.0, 0.3333, 0.1508], ["N", 0.0, 0.5, 0.1632], ["N", 0.1667, 0.8333, 0.1632], ["N", 0.0, 0.0, 0.1632], ["N", 0.1667, 0.3333, 0.1632], ["N", 0.3333, 0.6667, 0.1632], ["N", 0.3333, 0.1667, 0.1632], ["N", 0.5, 0.5, 0.1632], ["N", 0.6667, 0.8333, 0.1632], ["N", 0.5, 0.0, 0.1632], ["N", 0.6667, 0.3333, 0.1632], ["N", 0.8333, 0.6667, 0.1632], ["N", 0.8333, 0.1667, 0.1632], ["Ga", 0.0, 0.5, 0.2011], ["Ga", 0.1667, 0.8333, 0.2011], ["Ga", 0.0, 0.0, 0.2011], ["Ga", 0.1667, 0.3333, 0.2011], ["Ga", 0.3333, 0.6667, 0.2011], ["Ga", 0.3333, 0.1667, 0.2011], ["Ga", 0.5, 0.5, 0.2011], ["Ga", 0.6667, 0.8333, 0.2011], ["Ga", 0.5, 0.0, 0.2011], ["Ga", 0.6667, 0.3333, 0.2011], ["Ga", 0.8333, 0.6667, 0.2011], ["Ga", 0.8333, 0.1667, 0.2011], ["N", 0.1667, 0.6667, 0.2135], ["N", 0.3333, 1.0, 0.2135], ["N", 0.1667, 0.1667, 0.2135], ["N", 0.3333, 0.5, 0.2135], ["N", 0.5, 0.8333, 0.2135], ["N", 0.5, 0.3333, 0.2135], ["N", 0.6667, 0.6667, 0.2135], ["N", 0.8333, 1.0, 0.2135], ["N", 0.6667, 0.1667, 0.2135], ["N", 0.8333, 0.5, 0.2135], ["N", 0.0, 0.8333, 0.2135], ["N", 1.0, 0.3333, 0.2135], ["H", 0.3333, 1.0, 0.2333], ["H", 0.1667, 0.1667, 0.2333], ["H", 0.3333, 0.5, 0.2333], ["H", 0.5, 0.8333, 0.2333], ["H", 0.6667, 0.6667, 0.2333], ["H", 0.6667, 0.1667, 0.2333], ["H", 0.8333, 0.5, 0.2333], ["H", 0.0, 0.8333, 0.2333], ["H", 1.0, 0.3333, 0.2333], ["O", 0.8018, 0.1777, 0.8049], ["Ba", 0.7749, 0.9777, 0.9349], ["Ba", 0.101, 0.1756, 0.6161], ["O", 0.8562, 0.2912, 0.671], ["B", 0.6735, 0.9087, 0.7716], ["O", 0.143, 0.0495, 0.8957], ["O", 0.1491, 0.0584, 0.6584], ["Ba", 0.0244, 0.2347, 0.7796], ["O", 0.1258, 0.2839, 0.7327], ["O", 0.8194, 0.1748, 0.5772], ["O", 0.6968, 0.5921, 0.6999], ["O", 0.3197, 0.9851, 0.8998], ["O", 0.0658, 0.8796, 0.7167], ["B", 0.8138, 0.4698, 0.8852], ["B", 0.0703, 0.9347, 0.7886], ["Ba", 0.8176, 0.1298, 0.7126], ["B", 0.0903, 0.4228, 0.5908], ["O", 0.2443, 0.905, 0.7465], ["Ba", 0.9489, 0.5999, 0.8289], ["Ba", 0.4472, 0.115, 0.6109], ["O", 0.9932, 0.145, 0.9028], ["Ba", 0.5612, 0.1744, 0.8684], ["O", 0.568, 0.7826, 0.8846], ["O", 0.1371, 0.7864, 0.9641], ["O", 0.3376, 0.211, 0.5774], ["O", 0.8248, 0.9172, 0.6185], ["O", 0.1066, 0.1753, 0.8618], ["B", 0.2885, 0.0875, 0.8972], ["O", 0.2083, 0.8748, 0.6596], ["O", 0.1645, 0.5175, 0.7305], ["B", 0.9845, 0.3961, 0.6789], ["B", 0.0794, 0.1279, 0.8861], ["B", 0.5583, 0.2271, 0.8084], ["O", 0.3213, 0.6363, 0.9651], ["Ba", 0.6853, 0.9909, 0.648], ["O", 0.1753, 0.3852, 0.9666], ["O", 0.1768, 0.8682, 0.5792], ["O", 0.2919, 0.454, 0.7977], ["O", 0.3788, 0.7113, 0.5794], ["B", 0.6109, 0.9208, 0.8791], ["B", 0.8546, 0.6675, 0.6044], ["B", 0.8254, 0.916, 0.5919], ["O", 0.6443, 0.3682, 0.8134], ["O", 0.826, 0.2001, 0.9615], ["O", 0.385, 0.2265, 0.8989], ["B", 0.4837, 0.7057, 0.6862], ["Ba", 0.2846, 0.2544, 0.8274], ["B", 0.6249, 0.4667, 0.8297], ["Ba", 0.2297, 0.1716, 0.7028], ["O", 0.8182, 0.95, 0.6886], ["O", 0.5055, 0.9691, 0.9622], ["O", 0.0877, 0.4307, 0.8186], ["Ba", 0.9038, 0.2121, 0.8501], ["O", 0.7796, 0.0038, 0.7566], ["O", 0.0951, 0.6474, 0.927], ["O", 0.4429, 0.141, 0.8221], ["Ba", 0.3773, 0.7943, 0.9224], ["Ba", 0.5604, 0.1848, 0.9372], ["O", 0.6991, 0.8448, 0.5788], ["O", 0.619, 0.0113, 0.8992], ["B", 0.2233, 0.5175, 0.8101], ["O", 0.5274, 0.6153, 0.6754], ["O", 0.5665, 0.5295, 0.9655], ["O", 0.7229, 0.3937, 0.9051], ["O", 0.7673, 0.6094, 0.6248], ["Ba", 0.5619, 0.738, 0.8255], ["O", 0.611, 0.9614, 0.7893], ["B", 0.4015, 0.3413, 0.5899], ["Ba", 0.8841, 0.7872, 0.6677], ["Ba", 0.8672, 0.4339, 0.6301], ["B", 0.1122, 0.8537, 0.6017], ["O", 0.6196, 0.7686, 0.7719], ["O", 0.098, 0.0628, 0.7969], ["O", 0.6424, 0.9748, 0.8543], ["O", 0.1742, 0.9632, 0.6194], ["O", 0.7088, 0.6016, 0.824], ["O", 0.853, 0.6068, 0.8806], ["Ba", 0.2352, 0.7498, 0.7051], ["Ba", 0.3313, 0.8951, 0.7926], ["O", 0.6715, 0.2838, 0.5788], ["Ba", 0.548, 0.6297, 0.6162], ["O", 0.3841, 0.1905, 0.9657], ["O", 0.449, 0.4248, 0.7063], ["O", 0.1503, 0.3568, 0.5775], ["O", 0.722, 0.6911, 0.9336], ["B", 0.1198, 0.3911, 0.7202], ["O", 0.2794, 0.4966, 0.9272], ["O", 0.3916, 0.3393, 0.616], ["O", 0.9977, 0.5312, 0.9659], ["O", 0.4833, 0.7241, 0.7122], ["O", 0.7082, 0.1836, 0.6157], ["O", 0.5299, 0.4148, 0.8492], ["O", 0.093, 0.4181, 0.6173], ["O", 0.0457, 0.5319, 0.6717], ["B", 0.6448, 0.664, 0.9554], ["O", 0.0281, 0.4917, 0.5795], ["O", 0.5939, 0.1651, 0.7882], ["O", 0.9559, 0.9838, 0.5793], ["O", 0.0358, 0.906, 0.7613], ["O", 0.8145, 0.6559, 0.5796], ["O", 0.0552, 0.3478, 0.6956], ["O", 0.9968, 0.9974, 0.9612], ["B", 0.5589, 0.5373, 0.6947], ["Ba", 0.2376, 0.6789, 0.635], ["Ba", 0.5661, 0.5296, 0.8958], ["B", 0.4509, 0.8462, 0.5896], ["B", 0.0817, 0.6555, 0.953], ["Ba", 0.9724, 0.3745, 0.9239], ["O", 0.4771, 0.4665, 0.577], ["B", 0.1188, 0.8956, 0.7414], ["Ba", 0.9823, 0.7957, 0.9168], ["O", 0.8597, 0.3979, 0.8696], ["Ba", 0.7966, 0.7942, 0.7332], ["Ba", 0.2095, 0.2126, 0.9393], ["O", 0.4881, 0.9675, 0.576], ["O", 0.0786, 0.8359, 0.803], ["O", 0.4731, 0.8594, 0.6156], ["B", 0.2643, 0.5084, 0.9528], ["B", 0.6774, 0.1065, 0.7943], ["O", 0.4392, 0.77, 0.6689], ["B", 0.1773, 0.9636, 0.6478], ["B", 0.7324, 0.2094, 0.5896], ["O", 0.6417, 0.7759, 0.9672], ["O", 0.999, 0.7341, 0.6116], ["Ba", 0.4009, 0.5437, 0.749], ["O", 0.2938, 0.6617, 0.8129]]}, "definitions": "The barrier for holes is the channel's valence edge less the insulator's, and that for electrons is the insulator's conduction edge less the channel's. By our own rule, the glass's valence edge passes over one filled level for every 20 anions, which in oxides usually puts it 0.2 to 0.7 eV under the highest, and with nitrogen can put it further. Its conduction edge passes over up to as many empty levels that are spread over fewer than ten atoms.", "run_times": ["r²SCAN and HSE06 on the channel's crystal (4 atoms): 11 s on 16 vCPUs (Intel Xeon).", "melt, quench and vibrations of the glass with PET-MAD, 6 runs (108 atoms): 2,261 to 2,433 s each on 4 vCPUs (AMD EPYC).", "r²SCAN relaxation of the glass in the DFT code, 6 runs (108 atoms): 517 to 604 s each on 16 vCPUs (AMD EPYC).", "levels of the glass in the DFT code, once with HSE06 and twice with dielectric-dependent PBE0, 6 runs (108 atoms): 249 to 600 s each on 16 vCPUs (AMD EPYC, Intel Xeon).", "melt and quench of the insulator on the channel with PET-MAD, 10 runs (294 atoms): 1,033 to 1,606 s each on 16 vCPUs (AMD EPYC).", "r²SCAN relaxation of the stack in the DFT code, 10 runs (384 atoms): 572 to 1,933 s each on 16 vCPUs (AMD EPYC, Intel Xeon)."]}